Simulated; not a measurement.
{"formula": "CaFe2P2", "space_group": "I4/mmm", "property": "Bader charges", "method": {"name": "r²SCAN, with Bader's analysis of the density", "program": "our DFT code", "known_error": "In our tests on over 100 crystals, our DFT code's and VASP's mean charges of an element differed by 0.01 e in the median, and by about 0.3 e at most, in perchlorates, where our DFT code's match a calculation with all the electrons."}, "notes": ["A Bader charge is not an oxidation state: in a salt it's usually smaller, and in an alloy it also counts how the atoms share the space.", "Our own script averages the atoms' charges, and gives any maximum of the density on a bond between two like atoms of a non-metal or metalloid to those atoms.", "Electrons between the atoms, as in an electride, count as an atom's unless the density has a maximum there.", "The remaining notes are on the crystal's structure and ground state.", "In square sheets of Fe in tetrahedra, r²SCAN gives moments that are too large, and often a gap. Real crystals with such sheets are mostly metals, with smaller moments or, as in FeSe and LiFeAs, no magnetic order.", "r²SCAN can give a metal moments that are too large, or that the real one lacks, and can choose the wrong order."], "caution": "The crystal's structure or ground state is in some doubt; see the notes after the results.", "values": {"mean_charges_e": {"Ca": 1.45, "Fe": 0.42, "P": -1.14}, "mean_basin_volumes_Å3": {"Ca": 13.4, "Fe": 11.6, "P": 21.7}}, "structure": {"cell": {"a": 3.791, "c": 11.154}, "sites": [["Ca", "2a", 0, 0, 0], ["Fe", "4d", 0, 0.5, 0.25], ["P", "4e", 0, 0, 0.3602]], "relaxed_in": "r²SCAN", "starting_structure": "a measured one from the Crystallography Open Database"}, "ground_state": {"method": "r²SCAN", "program": "our DFT code", "energy_above_hull_meV_per_atom": 0, "magnetic_order": "antiferromagnetic"}, "notes_on_the_results": {"notes": ["The remaining notes are on the crystal's structure and ground state.", "Its volume ends 8% larger and its cell's c ends 12% longer than in the measured structure from which it began, which is beyond the usual error.", "In its magnetic order, a distortion strains the crystal by up to 1.3%, which is averaged out in the structure that is given."]}, "run_times": {"this_property": ["Our DFT code, r²SCAN single point with Bader charges (10 atoms, 640 k-points, spin-polarised): 32 s on 16 vCPUs (AMD EPYC)."]}}